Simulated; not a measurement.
{"formula": "Ni2P2O7", "space_group": "C2/m", "property": "effective masses", "method": {"name": "r²SCAN+U without spin–orbit coupling or phonons, as the bare bands' conductivity masses, averaged over each edge's carriers at 300 K", "program": "The DFT code and BoltzTraP2 26.3.1"}, "notes": ["A carrier's mass is the harmonic mean over directions.", "The distance to the next band is the least at one k-point, among the states within 0.1 eV of the edge.", "The moments are held in their order, which a real crystal may have lost at 300 K. Another order, even of nearly the same energy, can halve or double a heavy mass.", "Values are capped at 50 mₑ. A heavier mass is only rough, and the interpolation's noise can make it far too light.", "These masses can depend strongly on the U, and with the same U two codes differed by a quarter in one of our tests. Real carriers in such a crystal may hop as small polarons, which are left out.", "The remaining notes are on the crystal's structure and ground state.", "A real form can lie above another if it is made at high pressure or temperature. DFT can also misrank two forms, as r²SCAN puts rutile above anatase, and hcp Co above bcc.", "In our tests on oxides of divalent Mn or Ni, the gap in r²SCAN with a U was mostly too narrow, by up to 1.8 eV.", "r²SCAN+U can choose the wrong magnetic order, or give one to a crystal that really has none."], "caution": "Some of these results are doubtful; see the notes after them.", "values": {"electron_mass_mₑ": 6.1, "electron_masses_by_direction_mₑ": {"at 30° from a": 2.4, "along b": 20, "at 30° from the normal to the ab plane": "over 50"}, "electron_density_of_states_mass_mₑ": 11, "effective_density_of_conduction_states_at_300_K_per_cm3": 8.8e+20, "distance_to_the_next_conduction_band_of_its_spin_eV": 0.03, "hole_mass_mₑ": 5.0, "hole_masses_by_direction_mₑ": {"at 13° from the normal to the ab plane": 3.5, "along b": 5.3, "at 13° from a": 8.2}, "hole_density_of_states_mass_mₑ": 6.5, "effective_density_of_valence_states_at_300_K_per_cm3": 4.1e+20, "distance_to_the_next_valence_band_of_its_spin_eV": 0.0}, "structure": {"cell": {"a": 6.434, "b": 8.254, "c": 4.472, "beta": 102.87}, "sites": [["Ni", "4g", 0, 0.3135, 0], ["P", "4i", 0.2206, 0, 0.4079], ["O", "2c", 0, 0, 0.5], ["O", "4i", 0.3796, 0, 0.7171], ["O", "8j", 0.2298, 0.154, 0.2234]], "relaxed_in": "r²SCAN+U (U = 2.4 eV on Ni)", "starting_structure": "a calculated one from the Materials Project"}, "ground_state": {"method": "r²SCAN+U", "program": "dft", "energy_above_hull_meV_per_atom": 10, "magnetic_order": "antiferromagnetic"}, "notes_on_the_results": {"notes": ["Electrons: 2.35 mₑ at 30° from a, 19.6 along b and 74 at 30° from the normal to the ab plane, with a harmonic mean of 6.12. Their density-of-states mass, with all bands and valleys, is 10.7 mₑ. At the edge's own wavevector, the next band of its spin lies 0.24 eV higher. Among the states within 0.1 eV of the edge, that vertical distance falls to about 0.03 eV.", "The magnetic cell is twice as large as the crystal's primitive cell. That folds the bands, so the next band can be the same one, brought from another wavevector.", "The remaining notes are on the crystal's structure and ground state.", "The crystal lies 10 meV per atom above another structure of this formula, a measured one (COD 1007247) in space group P2_1/c."], "on_the_method": {"known_error": "We have no test on magnets or on bands as narrow as its electrons' and holes', whose masses depend strongly on the functional and the U, and whose real carriers often hop as small polarons."}}, "run_times": {"this_property": ["r²SCAN+U single point with band energies, 6 runs (22 atoms, 180 k-points, spin-polarised): from 14 s (bands at 2 k-points) to 41 s (bands at 320 k-points) on 16 vCPUs (AMD EPYC), summing to 3.2 min.", "BoltzTraP2, band interpolation and Boltzmann transport (22 atoms, 18 bands, 539 irreducible k-points): 14 s on 4 vCPUs (AMD EPYC).", "Together these used 52 vCPU-minutes."]}}